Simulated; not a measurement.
{"formula": "Mn8Ga4CN3", "space_group": "P-3m1", "property": "electric field gradients and quadrupole couplings", "method": {"name": "r²SCAN", "program": "dft", "known_error": "In our tests on 74 crystals, none a known magnet or with a U, 83 quadrupole couplings lay typically 10% from the measured ones, but small ones can be far off, and in four salts with nearly degenerate d orbitals Fe's Mössbauer splittings were mostly 1.6 to 3 times too large."}, "notes": ["The gradients are for atoms at rest. Vzz is the tensor's principal value of largest size. A coupling is the size of eQVzz/h, for the isotope's tabulated quadrupole moment Q (Stone, IAEA, INDC(NDS)-0833, 2021). A site's number counts its element's sites in the structure's order.", "The gradients are those of the magnetic state, whose order, uneven filling of the orbitals or slight distortion can give a site a gradient or an asymmetry that the structure's symmetry forbids. Where it makes a site's atoms differ, the largest is given. An NQR line leaves out the hyperfine field of that order, which would split it.", "The remaining notes are on the crystal's structure and ground state.", "r²SCAN can give a metal moments that are too large, or that the real one lacks, and can choose the wrong order.", "r²SCAN's large moments on Mn made several metals' volumes over 5% too large in our tests."], "caution": "Some of these results are doubtful; see the notes after them.", "values": {"sites": {"Mn1": {"Vzz_1e21_V_per_m2": -1.63, "asymmetry": 0.27, "isotope": "55Mn", "quadrupole_coupling_size_MHz": 13.0, "highest_NQR_line_MHz": 3.84}, "Mn2": {"Vzz_1e21_V_per_m2": -1.05, "asymmetry": 0.65, "isotope": "55Mn", "quadrupole_coupling_size_MHz": 8.39, "highest_NQR_line_MHz": 2.35}, "Mn3": {"Vzz_1e21_V_per_m2": -0.67, "asymmetry": 0.95, "isotope": "55Mn", "quadrupole_coupling_size_MHz": 5.34, "highest_NQR_line_MHz": 1.43}, "Mn4": {"Vzz_1e21_V_per_m2": -0.57, "asymmetry": 1.0, "isotope": "55Mn", "quadrupole_coupling_size_MHz": 4.57, "highest_NQR_line_MHz": 1.21}, "Ga1": {"Vzz_1e21_V_per_m2": -11.4, "asymmetry": 0.2, "Vzz_axis": "along c", "isotope": "69Ga", "quadrupole_coupling_size_MHz": 47.0, "highest_NQR_line_MHz": 23.6}, "Ga2": {"Vzz_1e21_V_per_m2": -11.3, "asymmetry": 0.11, "Vzz_axis": "along c", "isotope": "69Ga", "quadrupole_coupling_size_MHz": 46.9, "highest_NQR_line_MHz": 23.5}, "C": {"Vzz_1e21_V_per_m2": 0.44, "asymmetry": 0.52}, "N1": {"Vzz_1e21_V_per_m2": 0.48, "asymmetry": 0.7, "isotope": "14N", "quadrupole_coupling_size_MHz": 0.24, "highest_NQR_line_MHz": 0.222}, "N2": {"Vzz_1e21_V_per_m2": 0.4, "asymmetry": 0.91, "isotope": "14N", "quadrupole_coupling_size_MHz": 0.2, "highest_NQR_line_MHz": 0.195}}}, "structure": {"cell": {"a": 2.915, "c": 25.641}, "sites": [["Mn", "2d", "1/3", "2/3", 0.043], ["Mn", "2d", "1/3", "2/3", 0.2024], ["Mn", "2d", "1/3", "2/3", 0.5446], ["Mn", "2d", "1/3", "2/3", 0.7083], ["Ga", "2d", "1/3", "2/3", 0.3736], ["Ga", "2d", "1/3", "2/3", 0.8785], ["C", "1a", 0, 0, 0], ["N", "1b", 0, 0, 0.5], ["N", "2c", 0, 0, 0.2472]], "relaxed_in": "r²SCAN", "starting_structure": "a calculated one, made by putting other elements into a structure from the Materials Project or the Crystallography Open Database and relaxing it with the learned potential PET-OMat"}, "ground_state": {"method": "r²SCAN", "program": "dft", "energy_above_hull_meV_per_atom": 46, "magnetic_order": "antiferromagnetic"}, "notes_on_the_results": {"notes": ["By Löwdin's projections, Ga1's p orbital along the axis of Vzz holds 1.08 electrons, and the two across it 0.70 each on average; Ga2's p orbital along the axis of Vzz holds 1.05 electrons, and the two across it 0.70 each on average. These counts move charge from anions to cations, so they compare only between sites with like neighbours, and to about 0.03 electron. In our tests such counts followed large changes of a gradient, but not always those of about 10%.", "At Mn1, Mn2, Mn3, Mn4, C, N1 and N2, a coarser mesh of k-points may change the gradient by up to a quarter, or by 0.04 × 10²¹ V/m² where it is small.", "Where the asymmetry is near 1, Vzz's sign and axis say little.", "The remaining notes are on the crystal's structure and ground state.", "In its magnetic order, a distortion strains the crystal by up to 1.3% and shifts atoms by up to 0.09 Å, which is averaged out in the structure that is given."]}, "run_times": {"this_property": ["r²SCAN single point with electric field gradients, 2 runs (32 atoms, spin-polarised): 63 s (150 k-points) and 2.7 min (289 k-points) on 16 vCPUs (Intel Xeon).", "r²SCAN single point (32 atoms, 324 k-points, spin-polarised): 4.3 min on 16 vCPUs (Intel Xeon).", "Together these used 2.1 vCPU-hours."]}}